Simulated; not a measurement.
{"layers_of": "CHC", "formula": "C2H", "series": "Only the coverage changes.", "face": "RuAl(110)", "about": "Part of a network of reactions for the thermal atomic layer deposition of RuAl on itself. The slab was cut from the crystal at rev-vdW-DF2's lattice (a = 2.993 Å), and is 6.3 Å thick, with its lowest 50% of atoms held and Al and Ru outermost. In rev-vdW-DF2 its surface energy is 42% above that of the lowest face that was tried, (100), at chemical potentials midway between those of the film's equilibria with its two neighbouring solids. In rev-vdW-DF2's tests of this slab with Cl, CO and an adatom, a finer k-mesh than the energies' moved an energy of adsorption by up to 0.007 eV (0.4%), a wider cell (where the site was the same) by 0.01 eV (0.6%), and more held layers by 0.05 eV (2.7%), where the percentages are of those energies' mean size. The clean slab has no moment in rev-vdW-DF2, but r²SCAN+rVV10 has a magnetic state that is 1 meV an atom lower, which isn't used.", "method": "Plane-wave PAW DFT in our DFT code. rev-vdW-DF2 made the structures and vibrations, from starts that learned potentials proposed, and r²SCAN+rVV10, optB88-vdW and RPBE are single points on those structures. optB88-vdW is close kin to rev-vdW-DF2, so their agreement shows little. RPBE has no dispersion, so it binds large fragments too weakly, to the slab and to each other. A star marks what is adsorbed. Energies are electronic, with no zero-point energy unless they say so. PET-MAD ran with D3 dispersion. The slab is Al32Ru32, with its lowest 32 atoms held, in a cell of 1.01 nm² by 22.5 Å, with a dipole correction. Its k-mesh is 2×2 shifted for structures and 3×3 for energies, which are extrapolated from a Gaussian smearing of 0.2 eV. Each energy had a search for lower electronic states. rev-vdW-DF2's also tested for a magnet, and the other methods have spin only where it found one. Each layer is the lowest that was found with every copy whole and touching the slab, and with no atom of the slab over about 1.8 Å from its site. It has to repeat with the cell, so an order that doesn't fit is missed. Copies may not come within bonding distance, of about 1.25 single bonds, except by metal, Si or B atoms, or as bare P. Nothing here tests a layer against breaking up, or against a compound of the film.", "known_errors": ["Against 9 binding energies of H, O and small molecules on Ru, Rh and Ir, derived from measurements, the mean absolute error was 0.33 eV (29% of the mean size) in rev-vdW-DF2, 0.49 (43%) in r²SCAN+rVV10, 0.33 (29%) in optB88-vdW and 0.29 (25%) in RPBE. In rev-vdW-DF2, all of them were too strong. RPBE's error is mostly that of NH₃ and two alkanes, which it binds too weakly or not at all. In rev-vdW-DF2, 7 differences between them of over 0.2 eV (0.61 on average) were 25% off, and 100% had the right sign. So rev-vdW-DF2 missed our pass mark (0.2 eV and 25%, with differences under 50% off and 85% right in sign). Trends between faces are barely tested. No measured case had a halogen, a precursor or a large ligand, or was on Mo or a compound.", "Against the 7 densest layers seen in vacuum on Ru and Rh, the mean absolute error was 0.10 of a layer (17% of the mean size) in rev-vdW-DF2, 0.14 (23%) in r²SCAN+rVV10, 0.10 (17%) in optB88-vdW and 0.08 (14%) in RPBE. Ours end where one more molecule binds by under 30 kT, partly at assumed temperatures, and Cl's and Br's were 56% and 31% too dense in rev-vdW-DF2, though slow sticking may limit the measured ones. Against 2 measured falls of binding with coverage on Ru, the mean absolute error was 0.18 eV (41% of the mean size) in rev-vdW-DF2, 0.15 (34%) in r²SCAN+rVV10, 0.18 (40%) in optB88-vdW and 0.07 (16%) in RPBE. So rev-vdW-DF2 met our pass mark (20% in the layers, and 0.2 eV and 50% in the falls). No measured case was of a large ligand, or on Mo or a compound.", "For 42 random fragments and faces, a search twice as long from another seed differed by 0.010 eV a copy on average over 216 counts (4% of their mean change with coverage), and 0.24 at worst, where no atom of the slab had moved by over 0.8 Å. Where one had, it was 0.037 eV a copy on average over 69 counts (11% of their mean change with coverage), and 0.23 at worst.", "In 54 random cases with no spin in the narrower cells, VASP's r²SCAN+rVV10 gave the changes in a copy's mean energy with coverage within 0.011 eV of this program's on average (2.4% of their mean size), and 0.05 eV at worst."], "search": "At each count the learned potential PET-MAD began 48 to 96 relaxations, of ordered and random arrangements and of changes to the lowest. Another learned potential also ranked the lowest, with short anneals. DFT relaxed up to 4 of each count, and a lower one may exist.", "reaction": "2 CH4(g) → CHC* + 3.5 H2(g)", "how_to_read": "A further copy's energy is the mean for those added since the row before. Structures have z from the clean slab's highest atom. Distances between copies leave out H. Only the last listed copy vibrates, with everything else still, and it needn't be a typical one.", "clean_face_in_rev-vdW-DF2": {"sides_Å": [[10.37, 0.0], [-3.46, 9.77]], "repeats_of_its_smallest_cell": 8, "work_function_eV": 4.91, "highest_atoms_Å": "Al 6.91 6.11 -2.12; Al 1.73 6.11 -2.12; Al 5.18 3.67 -2.12; Al 8.64 1.22 -2.12; Al 0.00 3.67 -2.12; Al 3.46 1.22 -2.12; Al 3.46 8.55 -2.12; Al -1.73 8.55 -2.12; Ru 4.32 6.11 -2.13; Ru -0.86 6.11 -2.13; Ru 2.59 3.67 -2.13; Ru 6.05 1.22 -2.13; Ru 7.78 3.67 -2.13; Ru 0.86 1.22 -2.13; Ru 0.86 8.55 -2.13; Ru 6.05 8.55 -2.13; Al 5.18 7.33 0.00; Al 0.00 7.33 0.00; Al 3.46 4.89 0.00; Al 6.91 2.44 0.00; Al -1.72 4.88 0.00; Al 1.73 2.44 0.00; Al 5.18 0.00 0.00; Al 0.00 0.00 0.00; Ru 6.05 4.89 -0.03; Ru 0.87 4.89 -0.03; Ru 4.32 2.44 -0.03; Ru 7.78 0.00 -0.03; Ru -0.86 2.44 -0.03; Ru 2.59 0.00 -0.03; Ru 2.59 7.33 -0.03; Ru -2.59 7.33 -0.03"}, "layers": [{"copies": 1, "per_nm²": 1.0, "each_further_copy_eV": {"rev-vdW-DF2": 2.27, "r²SCAN+rVV10": 2.43, "optB88-vdW": 2.33, "RPBE": 3.0, "range": "0.73 eV, 29% of their mean size (0.16 eV without RPBE)", "signs": "agree"}, "in_rev-vdW-DF2": {"copies_by_their_bonds": {"C to 1 Al and 2 Ru (×2)": 1}, "bonds_to_the_slab_Å": {"C–Al": "1.94 to 2.16", "C–Ru": "2.09 to 2.17"}, "mean_bader_charge_e": -1.44, "work_function_eV": 4.85, "largest_move_of_a_slab_atom_Å": 0.13, "the_last_copy's_wavenumbers_cm-1": "314 316 399 467 480 734 945 1345 3036", "structure_Å": "C 7.48 5.70 1.25; C 6.38 6.49 1.48; H 5.95 6.79 2.44"}}, {"copies": 2, "per_nm²": 2.0, "each_further_copy_eV": {"rev-vdW-DF2": 2.15, "r²SCAN+rVV10": 2.28, "optB88-vdW": 2.2, "RPBE": 2.87, "range": "0.72 eV, 30% of their mean size (0.13 eV without RPBE)", "signs": "agree"}, "mean_of_all_copies_eV": {"rev-vdW-DF2": 2.21, "r²SCAN+rVV10": 2.35, "optB88-vdW": 2.27, "RPBE": 2.93}, "in_rev-vdW-DF2": {"copies_by_their_bonds": {"C to 1 Al and 2 Ru (×2)": 2}, "bonds_to_the_slab_Å": {"C–Al": "1.94 to 2.13", "C–Ru": "2.09 to 2.19"}, "to_the_nearest_other_copy_Å": "4.09", "mean_bader_charge_e": -1.45, "work_function_eV": 4.8, "largest_move_of_a_slab_atom_Å": 0.16, "the_last_copy's_wavenumbers_cm-1": "313 320 397 473 483 741 951 1345 3026", "structure_Å": "C -1.16 8.18 1.28; C -2.33 8.90 1.47; H -2.78 9.20 2.42; C 4.02 8.18 1.28; C 2.86 8.90 1.47; H 2.41 9.20 2.42"}}, {"copies": 3, "per_nm²": 3.0, "each_further_copy_eV": {"rev-vdW-DF2": 2.3, "r²SCAN+rVV10": 2.45, "optB88-vdW": 2.34, "RPBE": 3.02, "range": "0.72 eV, 28% of their mean size (0.15 eV without RPBE)", "signs": "agree"}, "mean_of_all_copies_eV": {"rev-vdW-DF2": 2.24, "r²SCAN+rVV10": 2.39, "optB88-vdW": 2.29, "RPBE": 2.96}, "in_rev-vdW-DF2": {"copies_by_their_bonds": {"C to 1 Al and 2 Ru (×2)": 3}, "bonds_to_the_slab_Å": {"C–Al": "1.93 to 2.12", "C–Ru": "2.09 to 2.23"}, "to_the_nearest_other_copy_Å": "4.08", "mean_bader_charge_e": -1.46, "work_function_eV": 4.76, "largest_move_of_a_slab_atom_Å": 0.16, "the_last_copy's_wavenumbers_cm-1": "322 325 397 478 485 741 950 1343 3018", "structure_Å": "C 4.58 4.03 1.25; C 5.73 3.32 1.48; H 6.17 3.03 2.44; C -1.22 8.14 1.27; C -2.27 9.01 1.46; H -2.69 9.35 2.41; C 0.58 3.26 1.29; C -0.53 4.06 1.48; H -0.97 4.37 2.44"}}, {"copies": 4, "per_nm²": 3.9, "each_further_copy_eV": {"rev-vdW-DF2": 2.15, "r²SCAN+rVV10": 2.28, "optB88-vdW": 2.21, "RPBE": 2.89, "range": "0.74 eV, 31% of their mean size (0.13 eV without RPBE)", "signs": "agree"}, "mean_of_all_copies_eV": {"rev-vdW-DF2": 2.22, "r²SCAN+rVV10": 2.36, "optB88-vdW": 2.27, "RPBE": 2.94}, "in_rev-vdW-DF2": {"copies_by_their_bonds": {"C to 1 Al and 2 Ru (×2)": 4}, "bonds_to_the_slab_Å": {"C–Al": "1.93 to 2.10", "C–Ru": "2.10 to 2.21"}, "to_the_nearest_other_copy_Å": "4.14", "mean_bader_charge_e": -1.46, "work_function_eV": 4.75, "largest_move_of_a_slab_atom_Å": 0.11, "the_last_copy's_wavenumbers_cm-1": "307 346 393 473 480 734 946 1352 3013", "structure_Å": "C 9.21 0.84 1.26; C 8.09 1.61 1.47; H 7.67 1.91 2.44; C 1.16 6.50 1.26; C 2.28 5.72 1.47; H 2.70 5.42 2.44; C 6.34 6.49 1.26; C 7.46 5.72 1.47; H 7.89 5.42 2.44; C 4.03 0.84 1.26; C 2.91 1.61 1.47; H 2.48 1.91 2.44"}}, {"copies": 5, "per_nm²": 4.9, "each_further_copy_eV": {"rev-vdW-DF2": 3.25, "r²SCAN+rVV10": 3.49, "optB88-vdW": 3.28, "RPBE": 3.87, "range": "0.62 eV, 18% of their mean size (0.24 eV without RPBE)", "signs": "agree"}, "mean_of_all_copies_eV": {"rev-vdW-DF2": 2.42, "r²SCAN+rVV10": 2.59, "optB88-vdW": 2.47, "RPBE": 3.13}, "in_rev-vdW-DF2": {"copies_by_their_bonds": {"C to 1 Al and 2 Ru (×2)": 4, "C to 1 Ru; C to 2 Al and 2 Ru": 1}, "bonds_to_the_slab_Å": {"C–Al": "1.93 to 2.44", "C–Ru": "1.93 to 2.23"}, "to_the_nearest_other_copy_Å": "3.11 to 3.35", "mean_bader_charge_e": -1.23, "work_function_eV": 4.58, "largest_move_of_a_slab_atom_Å": 0.18, "the_last_copy_is_bonded": "C to 1 Al and 2 Ru (×2)", "the_last_copy's_wavenumbers_cm-1": "302 329 390 464 493 760 929 1388 3027", "structure_Å": "C 4.53 3.98 1.35; C 5.65 3.21 1.51; H 6.15 2.94 2.45; C 3.96 8.13 1.31; C 2.83 8.89 1.48; H 2.36 9.18 2.43; C 0.17 3.76 1.35; C -0.55 2.82 1.97; H -0.76 2.52 3.00; C 7.71 5.56 1.45; C 6.62 6.31 1.67; H 6.08 6.65 2.56; C -1.08 8.30 1.34; C -2.23 9.02 1.52; H -2.73 9.29 2.45"}}, {"copies": 6, "per_nm²": 5.9, "each_further_copy_eV": {"rev-vdW-DF2": 3.04, "r²SCAN+rVV10": 3.24, "optB88-vdW": 3.08, "RPBE": 3.69, "range": "0.65 eV, 20% of their mean size (0.20 eV without RPBE)", "signs": "agree"}, "mean_of_all_copies_eV": {"rev-vdW-DF2": 2.53, "r²SCAN+rVV10": 2.7, "optB88-vdW": 2.57, "RPBE": 3.22}, "in_rev-vdW-DF2": {"copies_by_their_bonds": {"C to 1 Al and 2 Ru (×2)": 4, "C to 1 Al and 2 Ru; C to 1 Ru": 2}, "bonds_to_the_slab_Å": {"C–Al": "1.93 to 2.54", "C–Ru": "1.95 to 2.22"}, "to_the_nearest_other_copy_Å": "3.00 to 3.12", "mean_bader_charge_e": -1.06, "work_function_eV": 4.38, "largest_move_of_a_slab_atom_Å": 0.25, "the_last_copy_is_bonded": "C to 1 Al and 2 Ru (×2)", "the_last_copy's_wavenumbers_cm-1": "281 373 406 448 508 763 905 1411 3084", "structure_Å": "C 0.83 3.08 1.48; C -0.26 3.85 1.68; H -0.79 4.22 2.56; C 1.13 6.65 1.37; C 2.23 5.86 1.51; H 2.69 5.48 2.43; C 7.93 1.61 1.37; C 9.04 0.83 1.51; H 9.55 0.52 2.43; C 5.07 3.77 1.46; C 4.33 2.85 2.05; H 3.95 2.53 3.01; C 1.59 -1.15 1.46; C 2.21 -0.15 2.05; H 2.38 0.32 3.01; C 7.58 5.64 1.50; C 6.48 6.41 1.70; H 5.98 6.77 2.60"}}, {"copies": 7, "per_nm²": 6.9, "each_further_copy_eV": {"rev-vdW-DF2": 3.11, "r²SCAN+rVV10": 3.28, "optB88-vdW": 3.17, "RPBE": 3.92, "range": "0.81 eV, 24% of their mean size (0.17 eV without RPBE)", "signs": "agree"}, "mean_of_all_copies_eV": {"rev-vdW-DF2": 2.61, "r²SCAN+rVV10": 2.78, "optB88-vdW": 2.66, "RPBE": 3.32}, "in_rev-vdW-DF2": {"copies_by_their_bonds": {"C to 1 Al and 2 Ru (×2)": 5, "C to 1 Ru; C to 2 Al and 2 Ru": 1, "C to 1 Al and 2 Ru; C to 1 Ru": 1}, "bonds_to_the_slab_Å": {"C–Al": "1.91 to 2.51", "C–Ru": "1.95 to 2.23"}, "to_the_nearest_other_copy_Å": "2.97 to 3.00", "mean_bader_charge_e": -1.04, "work_function_eV": 4.33, "largest_move_of_a_slab_atom_Å": 0.26, "the_last_copy_is_bonded": "C to 1 Al and 2 Ru (×2)", "the_last_copy's_wavenumbers_cm-1": "288 384 403 468 522 776 931 1408 3039", "structure_Å": "C 4.03 8.14 1.45; C 2.94 8.94 1.56; H 2.43 9.35 2.44; C 0.85 3.08 1.42; C -0.24 3.83 1.64; H -0.79 4.18 2.51; C 5.17 3.74 1.43; C 4.44 2.81 2.03; H 4.09 2.50 3.01; C -1.91 8.64 1.51; C -1.28 9.64 2.09; H -1.14 10.15 3.04; C 7.97 1.74 1.44; C 9.06 0.91 1.54; H 9.56 0.51 2.43; C 7.67 5.59 1.53; C 6.58 6.34 1.74; H 6.03 6.71 2.61; C 2.39 5.66 1.43; C 1.26 6.40 1.58; H 0.73 6.76 2.46"}}, {"copies": 8, "per_nm²": 7.9, "each_further_copy_eV": {"rev-vdW-DF2": 3.78, "r²SCAN+rVV10": 3.96, "optB88-vdW": 3.77, "RPBE": 4.9, "range": "1.13 eV, 28% of their mean size (0.19 eV without RPBE)", "signs": "agree"}, "mean_of_all_copies_eV": {"rev-vdW-DF2": 2.76, "r²SCAN+rVV10": 2.93, "optB88-vdW": 2.8, "RPBE": 3.52}, "in_rev-vdW-DF2": {"copies_by_their_bonds": {"C to 1 Al and 2 Ru (×2)": 8}, "bonds_to_the_slab_Å": {"C–Al": "1.92 to 2.33", "C–Ru": "2.16 to 2.22"}, "to_the_nearest_other_copy_Å": "2.92", "mean_bader_charge_e": -1.09, "work_function_eV": 4.6, "largest_move_of_a_slab_atom_Å": 0.17, "the_last_copy's_wavenumbers_cm-1": "347 353 383 470 514 787 876 1494 3099", "structure_Å": "C 4.17 8.05 1.44; C 3.09 8.81 1.63; H 2.54 9.20 2.49; C 5.90 3.16 1.44; C 4.82 3.92 1.63; H 4.26 4.32 2.49; C -1.02 8.05 1.44; C -2.09 8.81 1.63; H -2.65 9.20 2.49; C 7.63 5.60 1.45; C 6.55 6.37 1.63; H 5.99 6.76 2.49; C 4.17 0.72 1.45; C 3.09 1.48 1.63; H 2.54 1.87 2.49; C 9.35 0.72 1.44; C 8.27 1.48 1.63; H 7.72 1.87 2.49; C 2.44 5.61 1.44; C 1.36 6.37 1.63; H 0.81 6.76 2.49; C 0.71 3.16 1.44; C -0.36 3.92 1.63; H -0.92 4.32 2.49"}}, {"copies": 9, "per_nm²": 8.9, "each_further_copy_eV": {"rev-vdW-DF2": 6.79, "r²SCAN+rVV10": 7.47, "optB88-vdW": 6.6, "RPBE": 7.17, "range": "0.87 eV, 12% of their mean size (0.87 eV without RPBE)", "signs": "agree"}, "mean_of_all_copies_eV": {"rev-vdW-DF2": 3.2, "r²SCAN+rVV10": 3.43, "optB88-vdW": 3.22, "RPBE": 3.93}, "in_rev-vdW-DF2": {"copies_by_their_bonds": {"C to 1 Al and 2 Ru; C to 1 Ru": 4, "C to 1 Ru; C to 2 Al and 1 Ru": 2, "C to 1 Al and 1 Ru; C to 1 Al and 2 Ru": 2, "C to 1 Al and 1 Ru": 1}, "bonds_to_the_slab_Å": {"C–Al": "2.03 to 2.44", "C–Ru": "1.92 to 2.42"}, "to_the_nearest_other_copy_Å": "2.45 to 2.81", "mean_bader_charge_e": -0.75, "work_function_eV": 3.54, "largest_move_of_a_slab_atom_Å": 0.52, "the_last_copy_is_bonded": "C to 1 Ru; C to 2 Al and 1 Ru", "the_last_copy's_wavenumbers_cm-1": "177 292 360 418 501 590 877 1625 3132", "structure_Å": "C 1.25 0.81 1.34; C 0.31 1.45 1.96; H -0.03 1.58 2.98; C 4.26 8.15 1.38; C 3.99 6.98 1.85; H 4.13 6.28 2.66; C 3.83 0.43 1.44; C 4.56 1.20 2.15; H 5.05 1.35 3.10; C -0.73 4.01 1.43; C -0.58 5.18 1.90; H -0.65 5.94 2.67; C 6.81 6.38 1.46; C 7.48 7.34 2.05; H 7.65 7.85 2.99; C 5.71 3.41 1.62; C 6.43 4.14 2.38; H 7.11 4.38 3.17; C 8.08 1.59 1.51; C 7.41 0.76 2.19; H 6.98 0.34 3.09; C 1.42 7.57 1.81; C 0.95 7.70 2.94; H 0.50 7.91 3.89; C 2.14 4.12 1.40; C 3.13 3.56 2.01; H 3.50 3.55 3.04"}}], "denser_layers": "The search stopped once further copies bound over 3.5 eV more weakly than a lone one on PET-MAD. Beyond 8 in the cell further copies bind over 3.5 eV more weakly than a lone one in rev-vdW-DF2, so those rows are forced packings. A real layer may saturate well before that.", "lower_structures": ["In rev-vdW-DF2, with 9 in the cell, a start in which two copies came within bonding distance ended 1.75 eV a cell lower, so that layer is at best metastable."], "whether_the_methods_agree_on_further_copies": {"margin_eV": 0.05, "on_each_member's_sign": {"agree": 9, "disagree": 0}, "on_each_pair's_order": {"agree": 32, "disagree": 0, "too_close_to_tell": 4}}, "run_times": ["a search for a fragment's layers with the learned potential PET-MAD (91 atoms): 840 s on 16 vCPUs (Intel Xeon).", "anneals by molecular dynamics, and relaxations with a learned potential, and not DFT, 9 runs (67 to 91 atoms): 92 to 132 s each on one shared H100.", "relaxations with a learned potential, and not DFT, 9 runs (67 to 91 atoms): 1 to 4 s each on one shared H100.", "rev-vdW-DF2 relaxation of a slab in our DFT code, 37 runs (64 to 91 atoms): 22 to 545 s each on 16 vCPUs (AMD EPYC, Intel Xeon).", "rev-vdW-DF2 single point on a slab in our DFT code, with a search for lower electronic states, 11 runs (64 to 91 atoms): 40 to 566 s each on 16 vCPUs (AMD EPYC, Intel Xeon).", "r²SCAN+rVV10 single point on a slab in our DFT code, with a search for lower electronic states, 10 runs (64 to 91 atoms): 60 to 203 s each on 16 vCPUs (AMD EPYC, Intel Xeon).", "optB88-vdW single point on a slab in our DFT code, with a search for lower electronic states, 10 runs (64 to 91 atoms): 29 to 68 s each on 16 vCPUs (AMD EPYC, Intel Xeon).", "RPBE single point on a slab in our DFT code, with a search for lower electronic states, 10 runs (64 to 91 atoms): 22 to 43 s each on 16 vCPUs (AMD EPYC, Intel Xeon).", "rev-vdW-DF2 force constants of an adsorbate by finite differences in our DFT code, 9 runs (67 to 91 atoms): 162 to 516 s each on 16 vCPUs (AMD EPYC, Intel Xeon)."]}